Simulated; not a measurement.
{"formula": "Cs2Th(NO3)6", "space_group": "P2_1/c", "property": "spin–orbit splittings at the band edges", "method": {"name": "r²SCAN with spin–orbit coupling", "program": "dft", "known_error": "In our tests on 11 semiconductors with no atom heavier than tellurium, r²SCAN's split-off energies were typically 5% under the measured ones (in Carrier and Wei, arXiv:cond-mat/0403409), while its gaps are usually too narrow, and its spin splittings have had only one test against measurement (Sakano et al., arXiv:1205.3005)."}, "notes": ["The bands, and so the gap, were made self-consistent with spin–orbit coupling, with no atom moved.", "The crystal has an inversion, which with time reversal keeps every level twofold, so no band's spins are split.", "Coordinates of k are in the reciprocal axes of the conventional cell.", "The remaining notes are on the crystal's structure and ground state.", "The gap in r²SCAN is typically 20 to 30% too narrow, by our tests."], "structure": {"cell": {"a": 8.278, "b": 7.236, "c": 15.675, "beta": 120.63}, "sites": [["Cs", "4e", 0.355, 0.2387, 0.3383], ["Th", "2a", 0, 0, 0], ["N", "4e", 0.115, 0.7387, 0.8913], ["N", "4e", 0.2051, 0.7467, 0.1758], ["N", "4e", 0.3353, 0.2444, 0.062], ["O", "4e", 0.0205, 0.6136, 0.3519], ["O", "4e", 0.0309, 0.7303, 0.1147], ["O", "4e", 0.1402, 0.6247, 0.8429], ["O", "4e", 0.1771, 0.7211, 0.9836], ["O", "4e", 0.2263, 0.2309, 0.5956], ["O", "4e", 0.282, 0.6078, 0.6654], ["O", "4e", 0.2955, 0.633, 0.2392], ["O", "4e", 0.3107, 0.0934, 0.0141], ["O", "4e", 0.4536, 0.1449, 0.5725]], "relaxed_in": "r²SCAN", "starting_structure": "a measured one from the Crystallography Open Database"}, "values": {"r²SCAN_gap_without_the_coupling_eV": 4.31, "r²SCAN_gap_with_the_coupling_eV": 4.3, "valence_top_at": "zone-boundary point k = (0.5, 0, 0)", "conduction_bottom_at": "Γ", "valence_spin_splitting_meV": 0, "valence_spin_splitting_coefficient_α_eV_Å": 0, "conduction_spin_splitting_meV": 0, "conduction_spin_splitting_coefficient_α_eV_Å": 0}, "ground_state": {"method": "r²SCAN", "program": "dft", "energy_above_hull_meV_per_atom": 0, "magnetic_order": "none"}, "notes_on_the_results": {"notes": ["Without the coupling, neither edge is a threefold level that lies clear of the other bands, so no split-off energy is given."]}, "run_times": {"this_property": ["r²SCAN+SOC single point with band energies (54 atoms, 18 k-points, with a search for the band edges over many further k-points): 61 s on 16 vCPUs (AMD EPYC)."]}}